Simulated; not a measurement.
{"formula": "BiTaO4", "space_group": "Pnna", "property": "an insulator's quasiparticle gap, with spin–orbit coupling", "method": {"name": "G₀W₀ with spin–orbit coupling, starting from the crystal as relaxed in r²SCAN", "program": "dft", "run_in": "G₀W₀ with spin–orbit coupling", "as_run": ["G₀W₀ from r²SCAN, by the DFT code, on the structure that r²SCAN relaxed in the DFT code, with the screening's full dependence on frequency and without phonons. Each band edge is then moved as spin–orbit coupling moves it in r²SCAN."], "by_quantity": ["band gap, least direct gap: G₀W₀ from r²SCAN, plus r²SCAN's shift by spin–orbit coupling"], "in_general": "One step of many-body perturbation theory corrects the band edges, usually r²SCAN's. With elements beyond Ni, each then moves as spin–orbit coupling moves it in r²SCAN. Excitons and phonons are left out. On 23 heavy-atom crystals it missed measured gaps by 0.2 eV on average and 0.9 at worst, mostly too wide. Beyond those, CsF's was 0.8 too narrow. Copper's filled d levels make gaps about 1 eV too narrow, probably partly because our basis is incomplete. The DFT code calculates the quasiparticle levels, and r²SCAN's with and without the coupling. Our own scripts extrapolate the first in plane waves and k-points, interpolate them onto the crystal's denser bands, and add the coupling's effect.", "caveats": ["No parameter was fitted to measurement, but r²SCAN is G₀W₀'s usual start here because it came nearest to measured gaps in tests, which may have included this crystal."]}, "notes": ["G₀W₀ from r²SCAN, by the DFT code, on the structure that r²SCAN relaxed in the DFT code, with the screening's full dependence on frequency and without phonons. Each band edge is then moved as spin–orbit coupling moves it in r²SCAN."], "caution": "Some of these results are doubtful; see the notes after them.", "values": {"band_gap_by_G₀W₀_plus_r²SCAN's_shift_by_spin–orbit_coupling_in_eV": 4.37, "least_direct_gap_by_G₀W₀_plus_r²SCAN's_shift_by_spin–orbit_coupling_in_eV": 4.37, "excess_of_the_least_direct_gap_over_the_band_gap_by_G₀W₀_plus_r²SCAN's_shift_by_spin–orbit_coupling_in_eV": 0}, "structure": {"cell": {"a": 5.66, "b": 11.8, "c": 4.984}, "sites": [["Bi", "4c", 0.25, 0, 0.2209], ["Ta", "4d", 0.6363, 0.25, 0.25], ["O", "8e", 0.0848, 0.0977, 0.9123], ["O", "8e", 0.1435, 0.6959, 0.0059]], "relaxed_in": "r²SCAN", "starting_structure": "a measured one from the Crystallography Open Database"}, "notes_on_the_results": {"notes": ["Band gap in G₀W₀, with spin–orbit coupling: 4.37 eV, direct, at Γ. Other k-points, in another valley or along a flat band, lie so near an edge in energy that whether the gap is direct is too close to tell. Taken at face value, the valence band is 0.04 eV lower at the zone-boundary point k = (0, 0.5, 0) than at Γ. Here k is in the reciprocal axes of the conventional cell. Without the coupling the band gap is 4.63 eV. The steps and the error that follow are of that gap.", "In r²SCAN, G₀W₀'s two edge states lie 3.54 eV apart. With bare exact exchange in place of r²SCAN's exchange and correlation they would lie 12.4 eV apart, so screening takes back 7.8 eV. The quasiparticles' weights Z are 0.75 at the top and 0.82 at the bottom.", "Convergence: 18 k-points, with the screening and the empty bands cut off at 100 eV, give an unconverged 4.17 eV. Extrapolating the mesh, from 8 and 18 points, changes that by 0.00 eV. Extrapolating the basis, by runs with harder PAW files and cutoffs of up to 260 eV on a coarser mesh, and by a remainder that is fitted to higher cutoffs in small cells, changes it by +0.46 eV. An edge lies between the mesh's points, where the correction is interpolated. The numerical error is about ±0.09 eV, mostly from the basis."], "on_the_method": {"caveats": ["An edge lies between the mesh's points, where the correction is interpolated. The numerical error is about ±0.09 eV, mostly from the basis."], "uncertainty_of_the_calculation": {"band gap": "0.09 eV"}}}, "run_times": {"this_calculation": ["G₀W₀@r²SCAN quasiparticle energies with their ground state, 3 runs (24 atoms): from 2.8 min (2 k-points, 860 bands, 100 eV screening cutoff) to 13 min (8 k-points, 860 bands, 100 eV screening cutoff) on 4 vCPUs (Intel Xeon), summing to 23 min.", "G₀W₀@r²SCAN quasiparticle energies with their ground state, 3 runs (24 atoms): from 5.1 min (2 k-points, 1,750 bands, 165 eV screening cutoff) to 21 min (2 k-points, 3,317 bands, 260 eV screening cutoff) on 16 vCPUs, summing to 38 min.", "r²SCAN single point with band energies (24 atoms, 24 k-points, bands at 7 k-points): 18 s on 4 vCPUs (AMD EPYC).", "r²SCAN+SOC single point with band energies (24 atoms, 24 k-points, with a search for the band edges over many further k-points): 8.2 min on 16 vCPUs (Intel Xeon).", "Together these used 14 vCPU-hours."]}}